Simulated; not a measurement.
{"formula": "AgSbP2S6", "space_group": "P-1", "property": "lattice thermal conductivity", "of": {"temperature_K": 600}, "method": {"name": "the phonons' Boltzmann equation with three-phonon, four-phonon and isotope scattering, and wave-like tunnelling between branches, on forces from r²SCAN+rVV10", "program": "The DFT code, phono3py 4.13 and FourPhonon 1.3, with our own scripts for the force constants", "known_error": "In our tests near 300 K, some in PBEsol, crystals that were too anharmonic for this method or had imaginary modes came out at 0.3 to 4 times the measured value."}, "notes": ["The crystal is taken as perfectly ordered, and any mixing of its elements on one kind of site, as in a solid solution, would usually lower the conductivity, and greatly if their masses differ widely.", "Wavevectors q are in the reciprocal axes of the conventional cell.", "The values leave out spin–orbit coupling.", "The remaining notes are on the crystal's structure and ground state.", "r²SCAN+rVV10 puts Cu's and Ag's filled d levels too high, so such a compound's gap is typically 0.6 to 1.1 eV too narrow, and can close."], "caution": "Some of these results are doubtful; see the notes after them.", "structure": {"cell": {"a": 6.353, "b": 7.313, "c": 9.625, "alpha": 93.44, "beta": 90.62, "gamma": 95.38}, "sites": [["Ag", "2i", 0.0497, 0.4973, 0.3201], ["Sb", "2i", 0.4748, 0.1577, 0.2186], ["P", "2i", 0.0539, 0.894, 0.9242], ["P", "2i", 0.4506, 0.3808, 0.5639], ["S", "2i", 0.123, 0.0082, 0.7468], ["S", "2i", 0.1875, 0.3162, 0.0815], ["S", "2i", 0.2102, 0.2375, 0.4538], ["S", "2i", 0.3107, 0.8006, 0.019], ["S", "2i", 0.3073, 0.765, 0.403], ["S", "2i", 0.3363, 0.5091, 0.7459]], "relaxed_in": "r²SCAN+rVV10", "starting_structure": "a guess, made by putting other elements into another crystal's structure, and relaxing or resizing it with learned potentials"}, "values": {"conductivity_W_per_m_K": null}, "ground_state": {"method": "r²SCAN+rVV10", "program": "dft", "energy_above_hull_meV_per_atom": 0, "magnetic_order": "none"}, "notes_on_the_results": {"notes": ["The conductivity isn't settled, since at 600 K the calculated widths of its phonons are on average 17.1% of their frequencies, counting none as over 100%, and we trust this perturbation theory only up to 8%. Without four-phonon scattering, whose calculated rates are unsure once they are so high, the mean width would be 10.3%. The fitted force constants give no imaginary phonon.", "Much of the heat would pass by tunnelling between modes, which this method overestimates in a crystal of weakly bound layers, chains or molecules. The solution itself came to 0.41 W/(m K), as a mean over directions. That and the figures below may be far off, and count as no values. In our tests, crystals that were too anharmonic mostly came out at 0.4 to 0.9 times their measured conductivities, but CuI at 4 times. The force constants were fitted to the forces in 142 randomly displaced supercells, with Born charges found by perturbation theory with r²SCAN.", "By direction, the solution came to 0.52 W/(m K) along a, 0.31 along b and 0.40 along c, and its principal values are 0.24, 0.48 and 0.52. The lowest lies 32° from b. The lowest isn't settled, since much of it is tunnelling between modes, which this method overestimates across weakly bound layers or chains.", "The heat capacity is 1.79 MJ/(m³ K). In displacements as large as classical thermal motion's, the cubic forces are 24% of the harmonic ones. The strongest bonds set that figure, which says little of a loosely held atom. Over all the modes, most of which carry little heat, the phonons' widths are on average 17.1% of their frequencies, and would be 10.3% without four-phonon scattering. Four-phonon collisions make 38% of the scattering of those that carry the heat.", "Half of the heat is carried by phonons below 37 cm⁻¹, and nine tenths below 180, in a spectrum that reaches 626 and whose widest gap runs from 559 to 611. Half is carried by free paths of over 1.8 nm, in modes that hold 0.79% of the heat capacity. Half is carried by phonons that are faster than 1.6 km/s, and half by those that live longer than 1.1 ps. These medians follow whichever modes still carry the heat, so more scattering can raise them.", "By frequency, in steps of 50 cm⁻¹ from zero, the shares of the heat are 63, 18, 7, 4, 3 and 2%, with 3% above 300. By branch, counted from the lowest at each wavevector, the first 6 carry 27, 7, 10, 9, 10 and 5%, and the other 54 together 34%.", "These are the 8 modes with the largest shares of the heat on this mesh of 315 wavevectors, each with its number of equivalent wavevectors, its frequency, speed and lifetime, and their joint share: branch 1 at q = (1/9, 0, 0), ×2, 7 cm⁻¹, 1.6 km/s, 30 ps, 6.2%; branch 1 at q = (0, 1/7, 0), ×2, 12 cm⁻¹, 2.1 km/s, 11 ps, 4.6%; branch 1 at q = (0, 0, 1/5), ×2, 15 cm⁻¹, 2.0 km/s, 11 ps, 4.4%; branch 1 at q = (0, 1/7, −1/5), ×2, 11 cm⁻¹, 2.0 km/s, 13 ps, 4.4%; branch 2 at q = (0, 0, 1/5), ×2, 16 cm⁻¹, 2.3 km/s, 5.5 ps, 2.8%; branch 5 at q = (1/9, −1/7, 1/5), ×2, 35 cm⁻¹, 3.8 km/s, 1.9 ps, 1.9%; branch 1 at q = (1/9, −1/7, 0), ×2, 15 cm⁻¹, 2.0 km/s, 5.2 ps, 1.7%; branch 5 at q = (1/9, −1/7, 0), ×2, 36 cm⁻¹, 3.4 km/s, 1.6 ps, 1.4%. The modes nearest Γ also stand for the longer waves that the mesh misses, so their shares, and those of the lowest frequencies, depend on the mesh. The four-phonon rates are sampled at random, so the lifetime and share of a mode that is scattered mostly that way can be far off.", "It would be 30% higher without four-phonon scattering, the same with one isotope of each element, and the same by relaxation times, which treat every collision as resisting the flow. Tunnelling between modes gives 70% of it, or 0.29 W/(m K), which is left out of the shares of the heat above. Our own correction for the longest sound waves, which phono3py's mesh samples poorly, gives 4% of the conductivity. In grains of 100 nm, whose walls scatter every phonon, it is 0.40 W/(m K), or 98% as much. That includes 0.29 W/(m K) of tunnelling, which was calculated again with the walls' scattering added to the modes' widths. Of the heat in those grains, tunnelling aside, half is carried below 39 cm⁻¹ and nine tenths below 188, and the lowest three branches carry 39%. Tunnelling isn't calculated again for the mean values without four-phonon scattering and with one isotope of each element, but is held at 0.29 W/(m K).", "By the fitted force constants, the lowest optical mode at Γ is 23 cm⁻¹, with 92% of its kinetic energy on Ag; and the lowest mode of the waves that double the cell, at q = (0, 1/2, 1/2), is 17 cm⁻¹, moving the atoms mostly along a, with 37% of its kinetic energy on S, 29% on Sb, 22% on Ag and 12% on P. Under 40 cm⁻¹ the fit can be off by tens of cm⁻¹, and can hide a weak instability. A mode can be low because its atoms are heavy, so these shares needn't show which atom is held most loosely.", "At 600 K its phonons are strongly damped. Heat then also shifts their frequencies, which is left out, and can change the value by a third or more.", "A separate calculation of its harmonic spectrum, by frozen waves, found no imaginary mode at its own wavevectors."]}, "run_times": {"this_property": ["Drawing of randomly displaced supercells: 3 s on 4 vCPUs (Intel Xeon).", "r²SCAN+rVV10 single point, 146 runs: from 9 s (60 atoms, 6 k-points) to 91 s (100 atoms, 12 k-points) on 16 vCPUs (Intel Xeon), summing to 63 min.", "r²SCAN DFPT permittivity and Born charges with their ground state (20 atoms, 36 k-points, further k-points of its own for the field's response): 2.0 min on 16 vCPUs (Intel Xeon).", "phono3py and FourPhonon, phonon Boltzmann transport with three-phonon scattering and randomly sampled four-phonon processes, after a fit of force constants to given forces (20 atoms, 315 three-phonon q-points): 17 min on 16 vCPUs (AMD EPYC).", "Together these used 22 vCPU-hours."]}}